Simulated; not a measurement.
{"formula": "SrLu2O4", "space_group": "Pnma", "property": "lattice thermal conductivity", "of": {"temperature_K": 300}, "method": {"name": "the phonons' Boltzmann equation with three-phonon, four-phonon and isotope scattering, and wave-like tunnelling between branches, on forces from r²SCAN", "program": "The DFT code, phono3py 4.13 and FourPhonon 1.3, with our own scripts for the force constants", "known_error": "In our test of r²SCAN near 300 K on 44 crystals that are bonded in three dimensions, it lay typically 13% above single crystals' measured values and 50% above polycrystals', and one in ten was off by a factor of 2."}, "notes": ["The crystal is taken as perfectly ordered, and any mixing of its elements on one kind of site, as in a solid solution, would usually lower the conductivity, and greatly if their masses differ widely.", "The conductivity is a mean over directions, for the perfect lattice as it is at 0 K, whether or not that survives to this temperature.", "The force constants were fitted to the forces in 50 randomly displaced supercells, with Born charges found by perturbation theory with r²SCAN.", "The strongest bonds set the cubic forces' share, which says little of a loosely held atom.", "The carriers' medians are weighted by the heat that each mode carries, and that of the free path needn't be the product of the other two. These medians follow whichever modes still carry the heat, so more scattering can raise them.", "The carriers' speed along a direction is only its part that way, and the figures that name no direction are of the mean.", "Branches are counted from the lowest at each wavevector.", "The phonons' mesh has 195 wavevectors, and a listed mode's share of the heat is that of all its equivalent wavevectors together. The modes nearest Γ also stand for the longer waves that the mesh misses, so their shares, and those of the lowest frequencies, depend on the mesh.", "Tunnelling between branches is in the conductivity, and is left out of the shares of the heat and of the medians.", "The grains' walls are taken to scatter every phonon. The values by axis within one grain have the bulk crystal's tunnelling.", "An element's sites are numbered in the order in which the structure lists them.", "Wavevectors q are in the reciprocal axes of the conventional cell.", "The remaining notes are on the crystal's structure and ground state.", "The gap in r²SCAN is typically 20 to 30% too narrow, by our tests."], "caution": "The crystal's structure or ground state is in some doubt; see the notes after the results.", "values": {"conductivity_W_per_m_K": 6.1, "conductivity_by_axis_W_per_m_K": {"a": 4.2, "b": 10, "c": 3.9}, "isotopically_pure_conductivity_W_per_m_K": 6.1, "conductivity_in_100_nm_grains_W_per_m_K": 4.2, "conductivity_by_axis_within_one_100_nm_grain_W_per_m_K": {"a": 2.7, "b": 7.3, "c": 2.5}, "frequency_below_which_heat_is_carried_in_100_nm_grains_cm-1": {"50%": 86, "90%": 161}, "percent_of_heat_by_the_lowest_three_branches_in_100_nm_grains": 35, "lattice_thermal_diffusivity_mm2_per_s": 2.4, "isochoric_heat_capacity_MJ_per_m3_K": 2.49, "heat_carriers": {"median_free_path_nm": 32, "median_speed_km_per_s": 2.6, "median_lifetime_ps": 11, "percent_of_heat_capacity_that_carries_half_the_heat": 1.1}, "heat_carriers_along_the_best_direction": {"median_speed_km_per_s": 2.0, "median_lifetime_ps": 6.9, "percent_of_heat_capacity_that_carries_half_the_heat": 1.7}, "heat_carriers_along_the_worst_direction": {"median_speed_km_per_s": 2.0, "median_lifetime_ps": 21, "percent_of_heat_capacity_that_carries_half_the_heat": 0.26}, "frequency_below_which_heat_is_carried_cm-1": {"50%": 61, "90%": 148}, "percent_of_heat_by_frequency_cm-1": {"0 to 20": 4, "20 to 40": 22, "40 to 60": 23, "60 to 80": 13, "80 to 100": 10, "100 to 120": 9, "120 to 140": 8, "140 to 160": 6, "160 to 180": 2, "over 180": 5}, "percent_of_heat_by_branch": {"1": 17, "2": 21, "3": 13, "4": 3, "5": 6, "6": 1, "7 to 84": 39}, "modes_that_carry_the_most_heat": [{"branch": 3, "at": "q = (0, 1/13, 0)", "equivalent_wavevectors": 2, "frequency_cm-1": 45, "speed_km_per_s": 5.7, "lifetime_ps": 50, "percent_of_heat": 5.4}, {"branch": 2, "at": "q = (1/5, 1/13, 1/3)", "equivalent_wavevectors": 8, "frequency_cm-1": 43, "speed_km_per_s": 2.9, "lifetime_ps": 32, "percent_of_heat": 3.1}, {"branch": 3, "at": "q = (1/5, 1/13, 0)", "equivalent_wavevectors": 4, "frequency_cm-1": 53, "speed_km_per_s": 5.1, "lifetime_ps": 21, "percent_of_heat": 3.1}, {"branch": 2, "at": "q = (0, 1/13, 1/3)", "equivalent_wavevectors": 4, "frequency_cm-1": 39, "speed_km_per_s": 2.9, "lifetime_ps": 52, "percent_of_heat": 2.9}, {"branch": 3, "at": "q = (1/5, 0, 0)", "equivalent_wavevectors": 2, "frequency_cm-1": 33, "speed_km_per_s": 4.8, "lifetime_ps": 36, "percent_of_heat": 2.2}, {"branch": 2, "at": "q = (1/5, 1/13, 0)", "equivalent_wavevectors": 4, "frequency_cm-1": 32, "speed_km_per_s": 3.1, "lifetime_ps": 40, "percent_of_heat": 2.1}, {"branch": 2, "at": "q = (1/5, 0, 0)", "equivalent_wavevectors": 2, "frequency_cm-1": 19, "speed_km_per_s": 2.8, "lifetime_ps": 91, "percent_of_heat": 2.0}, {"branch": 1, "at": "q = (0, 0, 1/3)", "equivalent_wavevectors": 2, "frequency_cm-1": 27, "speed_km_per_s": 2.7, "lifetime_ps": 57, "percent_of_heat": 1.9}], "heat_capacity_weighted_anharmonic_linewidth_percent_of_frequency": 2.2, "cubic_forces_at_classical_thermal_displacements_percent_of_harmonic": 15, "four_phonon_percent_of_heat_carrying_phonons_scattering": 5, "tunnelling_percent_of_conductivity": 6}, "structure": {"cell": {"a": 9.965, "b": 3.331, "c": 11.73}, "sites": [["Sr", "4c", 0.2462, 0.25, 0.1508], ["Lu", "4c", 0.0739, 0.25, 0.3883], ["Lu", "4c", 0.0786, 0.25, 0.8912], ["O", "4c", 0.0757, 0.25, 0.5762], ["O", "4c", 0.2902, 0.25, 0.8306], ["O", "4c", 0.3776, 0.25, 0.521], ["O", "4c", 0.4816, 0.25, 0.2832]], "relaxed_in": "r²SCAN", "starting_structure": "a calculated one from the Open Quantum Materials Database"}, "ground_state": {"method": "r²SCAN", "program": "dft", "energy_above_hull_meV_per_atom": 0, "magnetic_order": "none"}, "notes_on_the_results": {"notes": ["The conductivity would be 6% higher without four-phonon scattering, and 1% lower in the relaxation-time approximation.", "Our own correction for the longest sound waves, which phono3py's mesh samples poorly, gives 14% of the conductivity.", "Tunnelling isn't calculated again for the mean values without four-phonon scattering, with one isotope of each element and in grains, but is held at 0.38 W/(m K).", "By the fitted force constants, the lowest optical mode at Γ is 58 cm⁻¹, moving the atoms mostly along b, with 87% of its kinetic energy on Lu (86% on Lu1); and the lowest mode of the waves that double the cell, at q = (0, 0, 1/2), is 39 cm⁻¹, moving the atoms mostly along a, with 71% of its kinetic energy on Lu (37% on Lu1 and 34% on Lu2), 17% on Sr and 12% on O. Under 40 cm⁻¹ the fit can be off by tens of cm⁻¹, and can hide a weak instability.", "A separate calculation of its harmonic spectrum, by frozen waves, found no imaginary mode at its own wavevectors.", "The remaining notes are on the crystal's structure and ground state.", "Learned potentials relaxed some other structures of this formula and put them higher, and DFT didn't calculate them, so one may still be lower."]}, "run_times": {"this_property": ["Drawing of randomly displaced supercells: 2 s on 4 vCPUs (Intel Xeon).", "r²SCAN single point, 54 runs: from 12 s (112 atoms, 2 k-points) to 51 s (140 atoms, 4 k-points) on 16 vCPUs, summing to 21 min.", "r²SCAN DFPT permittivity and Born charges with their ground state (28 atoms, 24 k-points, further k-points of its own for the field's response): 74 s on 16 vCPUs (AMD EPYC).", "phono3py and FourPhonon, phonon Boltzmann transport with three-phonon scattering and randomly sampled four-phonon processes, after a fit of force constants to given forces (28 atoms, 195 three-phonon q-points): 7.1 min on 16 vCPUs (AMD EPYC).", "Together these used 7.8 vCPU-hours."]}}